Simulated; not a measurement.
{"film": "amorphous InGaZnO₄", "guest": "Y", "charge": "+3", "method": "Plane-wave PAW DFT in our DFT code, at Γ, in fixed periodic cells with one added atom of the guest. Many starts were proposed by a learned potential, and r²SCAN found every structure here, with a cutoff of 330 eV, coarse grids and a held total spin. Energies are single points at those structures, with a free spin and the program's search for lower electronic states, in r²SCAN, r²SCAN+rVV10 and PBEsol at 570 eV, and in HSE06 and DD-PBE0 at 510 eV. (The cutoffs are smooth, and the program's warnings quote their upper ends, 10% higher.) Another method may prefer another site, spin or path than r²SCAN's. DD-PBE0 is PBE0 with 1/ε∞ of exact exchange, here 0.25. A full shell with a wide gap was tested for a magnetic state only in r²SCAN. There is no spin–orbit coupling, and no thermal or zero-point term. A cell's highest filled and lowest empty Kohn–Sham levels are given where they lie at the guest, shifted for its images, which can put them outside the gap.", "cells": "The film is modelled by 6 periodic cells, with no surface, which were chosen from 8 for a low energy and a wide gap. First the learned potential PET-MAD-S 1.6 quenched them from the melt at a median rate of about 60 K/ps, with springs to keep hot anions from pairing. r²SCAN, in an earlier build of our DFT code, then aged each by keeping whichever of over 100 local disturbances lowered it, and r²SCAN+rVV10 relaxed it to zero stress. This record uses 3 of them.", "check_against_measurements": "This film and charge haven't been checked. In the method's main check, which it missed, singly charged ions' barriers in SiO₂ and As₂Se₃ were about a quarter too low. Six looser comparisons were from 56% too low to 31% too high, and four disputed or doubtful measurements were missed by factors of 2 to 9.", "known_errors": "Cells' barriers scatter by a median 21% of their mean. A missed chain leaves a barrier too high, and a missed site too low. Searched twice as hard from another seed, 11 barriers under 2.8 eV moved by a mean of 7% (37% at worst). Higher ones are usually too high: 11 moved by a mean of 12% (39% at worst), mostly downwards. The RPA, at r²SCAN's structures, differed from 113 full shells' barriers by a mean of 4%, and VASP's r²SCAN from 14 barriers by 1%. In cells four times as large, 9 barriers at charge +1 moved by a mean of 1.4%, and 3 other saddles weren't found again. Real films have rarer and deeper traps, and other defects, than a few small cells do.", "film_alone": {"atoms_in_a_cell": {"Ga": 15, "In": 15, "O": 60, "Zn": 15}, "density_g_per_cm3": 6.12, "r²SCAN_permittivity_at_Γ_as_a_median_of_three_cells": {"static": 12.6, "optical": 3.97}, "gap_at_Γ_eV": {"r²SCAN": 1.51, "r²SCAN+rVV10": 1.47, "PBEsol": 0.96, "HSE06": 2.66, "DD-PBE0": 3.38}}, "definitions": "A cell's barrier is the highest top on the lowest chain of hops found that takes the guest from its lowest site to a site at least 10 Å away, and counts from the lowest site. The search, in r²SCAN, pulled the guest from the low sites in many directions, ran elastic bands between some of them, converged the saddles that mattered, and relaxed to both sides of each. The other methods were run only at the first site and r²SCAN's one or two highest tops, so they can miss their own highest. It's that atom's own barrier, with no field and no other defect. The charge is the whole cell's, and the barrier has no correction for its images. The film's strain energy is that of its atoms as they stand, with the guest taken away, over the untouched film. Its lasting change compares the last site with the first, each emptied and relaxed. Two of the film's atoms count as bonded up to 0.33 Å over their covalent radii's sum, unless both are Si, Ge, B or P and they share two or more N, O or C neighbours. A bond is listed as broken or made only if their distance also changes by over 0.5 Å, and a metal's contacts with metals, Si or Ge aren't listed.", "this_charge's_mean_energy_over_the_stablest_at_mid-gap_eV": {"r²SCAN": 0.0, "HSE06": 0.0}, "mean_barrier_eV": {"r²SCAN": 3.87, "r²SCAN+rVV10": 3.89, "PBEsol": 3.62, "HSE06": 3.8, "DD-PBE0": 3.81}, "methods_spread_percent_of_r²SCAN's": 7, "methods_agree_on_the_cells'_order": true, "rates": {"about": "log₁₀ of the rate a second of such a move, from each method's mean barrier, with an assumed prefactor of 10¹³ a second, no field, and the film and the charge unchanged. An error of 0.2 eV is 1.5 powers of ten at 400 °C.", "100 °C": {"r²SCAN": -39.3, "r²SCAN+rVV10": -39.5, "PBEsol": -35.9, "HSE06": -38.3, "DD-PBE0": -38.5, "r²SCAN's_slowest_and_fastest_cells": [-49.5, -26.8]}, "400 °C": {"r²SCAN": -16.0, "r²SCAN+rVV10": -16.1, "PBEsol": -14.1, "HSE06": -15.5, "DD-PBE0": -15.5, "r²SCAN's_slowest_and_fastest_cells": [-21.6, -9.0]}}, "by_cell": {"cell 1": {"search": "11 paths that a learned potential proposed, 277 pulls and 12 bands met 166 sites and 47 converged saddles, in 11,661 force calls, of which the last 4,671 gained little or nothing.", "barrier_eV": {"r²SCAN": 2.94, "r²SCAN+rVV10": 2.96, "PBEsol": 2.68, "HSE06": 2.78, "DD-PBE0": 2.8}, "r²SCAN": {"lowest_site": {"film's_bonds_changed": {"broken": {"Ga–O": 3, "In–O": 6, "Zn–O": 6}, "made": {"Ga–O": 2, "In–O": 6, "Zn–O": 5}}, "neighbours_Å": "O 2.13, O 2.27, O 2.31, O 2.53, O 2.61, O 2.61, O 2.92, O 2.93", "guest's_Bader_charge_e": 2.3, "cell's_moment_μB": 0, "film's_strain_energy_eV": 5.72, "atoms_within_3.6_Å_of_the_guest_xyz": "O 1.75 -0.45 1.13; O -1.25 1.80 -0.57; O -2.02 0.05 1.11; O 1.14 -1.80 -1.37; O 1.40 1.15 -1.87; O -0.83 -2.14 1.24; O -2.55 -0.84 -1.13; O 1.56 2.41 0.56; Ga -2.91 0.96 -0.38; Ga -2.57 -1.88 0.50; Zn 2.49 1.20 1.85; In 2.77 -2.06 0.28; Zn -2.02 0.61 2.91"}, "highest_top": {"distance_from_the_lowest_site_Å": 7.5, "film's_bonds_changed_since_then": {"broken": {"Ga–O": 2, "In–O": 8, "Zn–O": 6}, "made": {"Ga–O": 3, "In–O": 6, "Zn–O": 7}}, "neighbours_Å": "O 2.07, O 2.21, O 2.23, O 2.23, O 2.28, O 2.64", "guest's_Bader_charge_e": 2.2, "cell's_moment_μB": 0, "film's_strain_energy_eV": 5.76, "atoms_within_3.6_Å_of_the_guest_xyz": "O -1.91 -0.19 0.79; O 0.00 1.76 -1.34; O 0.73 -1.37 -1.60; O 0.64 -1.04 1.87; O 2.05 1.00 -0.02; O -0.30 1.33 2.26; Ga -1.06 -0.56 2.56; In 1.05 0.46 -2.64; In 1.78 1.12 2.10; Ga -0.65 -2.61 -1.89; Zn -1.73 2.56 -1.21; O -2.88 0.98 -1.67; O -2.19 -2.62 -0.78; O -2.10 2.83 0.66; O 0.90 -3.48 0.01"}, "hops": [{"top_eV": 2.2, "top_is": "the highest point of a pull or a band, as no saddle converged", "neighbours_at_the_top_Å": "O 2.24, O 2.25, O 2.26, O 2.27, O 2.30, O 2.88", "next_site_eV": 0.64, "neighbours_there_Å": "O 2.21, O 2.28, O 2.29, O 2.31, O 2.31, O 2.38, O 3.00", "guest_moves_Å": 2.3, "film's_largest_move_Å": 3.5, "lesser_sites_passed": 4}, {"top_eV": 2.52, "neighbours_at_the_top_Å": "O 2.16, O 2.21, O 2.25, O 2.27, O 2.29, O 2.91", "next_site_eV": 1.52, "neighbours_there_Å": "O 2.22, O 2.25, O 2.32, O 2.32, O 2.48, O 2.58, O 2.68, O 3.11, O 3.12", "guest_moves_Å": 5.7, "film's_largest_move_Å": 1.8, "lesser_sites_passed": 14}, {"top_eV": 2.59, "neighbours_at_the_top_Å": "O 2.08, O 2.10, O 2.12, O 2.44, O 2.96, O 3.05, Zn 3.43", "next_site_eV": 1.01, "neighbours_there_Å": "O 2.20, O 2.26, O 2.29, O 2.32, O 2.32, O 2.43, O 2.49", "guest_moves_Å": 3.5, "film's_largest_move_Å": 1.5}, {"top_eV": 2.1, "neighbours_at_the_top_Å": "O 2.08, O 2.21, O 2.24, O 2.28, O 2.49, O 2.82, O 2.83, O 3.05", "next_site_eV": 1.33, "neighbours_there_Å": "O 2.08, O 2.22, O 2.25, O 2.41, O 2.51, O 2.66, O 2.85, O 3.04", "guest_moves_Å": 2.2, "film's_largest_move_Å": 2.3, "lesser_sites_passed": 2}, {"top_eV": 2.94, "neighbours_at_the_top_Å": "O 2.07, O 2.21, O 2.23, O 2.23, O 2.28, O 2.64", "next_site_eV": 0.64, "neighbours_there_Å": "O 2.21, O 2.28, O 2.29, O 2.31, O 2.31, O 2.38, O 3.00", "guest_moves_Å": 5.0, "film's_largest_move_Å": 2.6, "lesser_sites_passed": 5}, {"top_eV": 1.53, "neighbours_at_the_top_Å": "O 2.18, O 2.29, O 2.30, O 2.32, O 2.39, O 2.42, O 3.15", "next_site_eV": 1.4, "neighbours_there_Å": "O 2.17, O 2.21, O 2.24, O 2.27, O 2.37, O 2.86", "guest_moves_Å": 1.1, "film's_largest_move_Å": 1.7}], "film's_bonds_changed_at_the_end": {"broken": {"Ga–O": 1, "In–O": 6, "Zn–O": 5}, "made": {"Ga–O": 3, "In–O": 6, "Zn–O": 6}}, "lasting_change_in_the_film_eV": -1.43}}, "cell 2": {"search": "11 paths that a learned potential proposed, 370 pulls and 15 bands met 244 sites and 50 converged saddles, in 21,230 force calls, of which the last 5,231 gained little or nothing. It had gone on from a lower site that was found after it first ended.", "barrier_eV": {"r²SCAN": 4.63, "r²SCAN+rVV10": 4.65, "PBEsol": 4.26, "HSE06": 4.56, "DD-PBE0": 4.58}, "r²SCAN": {"lowest_site": {"film's_bonds_changed": {"broken": {"Ga–O": 8, "In–O": 10, "Zn–O": 12}, "made": {"Ga–O": 7, "In–O": 13, "Zn–O": 10}}, "neighbours_Å": "O 2.21, O 2.29, O 2.32, O 2.33, O 2.45, O 2.47, O 2.51", "guest's_Bader_charge_e": 2.29, "cell's_moment_μB": 0, "film's_strain_energy_eV": 4.23, "atoms_within_3.6_Å_of_the_guest_xyz": "O 0.17 -1.35 1.74; O -0.64 -1.26 -1.80; O -1.54 1.28 1.17; O 1.41 0.89 -1.62; O 1.00 1.54 1.62; O 1.77 -1.62 -0.58; O -1.03 1.51 -1.73; Ga 0.34 -0.03 -3.04; Zn 1.55 -0.12 2.81; Zn 1.71 -2.62 1.10; O -2.94 -1.56 -0.07; Ga -0.57 2.20 2.57; Ga -1.04 -1.24 3.09; In 0.76 2.92 -1.79; In -2.29 2.66 -0.37; Ga -2.20 -2.30 -1.57; In 3.12 -0.37 -1.75"}, "highest_top": {"distance_from_the_lowest_site_Å": 4.3, "film's_bonds_changed_since_then": {"broken": {"Ga–O": 1, "In–O": 4, "Zn–O": 3}, "made": {"Ga–O": 2, "In–O": 1, "Zn–O": 4}}, "neighbours_Å": "O 2.11, O 2.16, O 2.33, O 2.37, O 2.52, O 2.69, Zn 2.87, O 3.06, O 3.09", "guest's_Bader_charge_e": 2.21, "cell's_moment_μB": 0, "highest_filled_level": {"over_the_film's_valence_edge_eV": -0.5, "share_on_the_guest": 0.0}, "film's_strain_energy_eV": 7.37, "atoms_within_3.6_Å_of_the_guest_xyz": "O -0.88 -1.58 -1.09; O -1.08 1.86 -0.21; O -1.17 -1.10 1.69; O 1.83 -0.64 1.37; O 1.56 1.97 -0.18; O 2.04 -0.67 -1.62; Zn 1.49 1.34 -2.04; Zn 1.94 1.35 1.64; Zn -0.90 -2.76 0.68; O 0.28 1.51 2.64; Zn 0.28 -1.61 -2.62; O 0.35 0.37 -3.05; Ga -0.82 0.09 3.08; Zn 3.17 -0.59 -0.05; Zn 0.12 3.39 0.16; O -2.39 1.10 2.24; Ga -2.46 2.31 0.83; Zn -3.15 -0.57 1.39"}, "hops": [{"top_eV": 2.75, "neighbours_at_the_top_Å": "O 2.09, O 2.22, O 2.25, O 2.44, O 2.45, O 3.10", "next_site_eV": 2.0, "neighbours_there_Å": "O 2.11, O 2.17, O 2.31, O 2.32, O 2.49, O 2.51, O 2.82", "guest_moves_Å": 2.6, "film's_largest_move_Å": 1.5, "lesser_sites_passed": 4}, {"top_eV": 4.63, "neighbours_at_the_top_Å": "O 2.11, O 2.16, O 2.33, O 2.37, O 2.52, O 2.69, Zn 2.87, O 3.06, O 3.09", "next_site_eV": 3.43, "neighbours_there_Å": "O 2.16, O 2.23, O 2.23, O 2.37, O 2.38, O 2.60, O 2.96", "guest_moves_Å": 2.8, "film's_largest_move_Å": 1.6, "lesser_sites_passed": 2}, {"top_eV": 4.26, "top_is": "the highest point of a pull or a band, as no saddle converged", "neighbours_at_the_top_Å": "O 2.10, O 2.15, O 2.21, O 2.33, O 2.49, Zn 2.75, O 2.76, Zn 3.13", "next_site_eV": 1.74, "neighbours_there_Å": "O 2.18, O 2.21, O 2.30, O 2.34, O 2.41, O 2.47", "guest_moves_Å": 0.7, "film's_largest_move_Å": 2.3, "lesser_sites_passed": 3}, {"top_eV": 2.89, "neighbours_at_the_top_Å": "O 2.23, O 2.23, O 2.31, O 2.32, O 2.56, O 2.66, O 3.04", "next_site_eV": 2.66, "neighbours_there_Å": "O 2.20, O 2.21, O 2.42, O 2.42, O 2.44, O 2.59, O 2.84", "guest_moves_Å": 1.6, "film's_largest_move_Å": 1.9, "lesser_sites_passed": 1}, {"top_eV": 3.42, "neighbours_at_the_top_Å": "O 2.17, O 2.18, O 2.22, O 2.24, O 2.34, O 2.71, O 2.88, O 3.08", "next_site_eV": 1.87, "neighbours_there_Å": "O 2.11, O 2.13, O 2.15, O 2.27, O 2.52", "guest_moves_Å": 1.3, "film's_largest_move_Å": 3.7, "lesser_sites_passed": 3}, {"top_eV": 4.43, "neighbours_at_the_top_Å": "O 2.10, O 2.18, O 2.21, O 2.32, O 2.32, O 2.95", "next_site_eV": 3.33, "neighbours_there_Å": "O 2.21, O 2.25, O 2.28, O 2.28, O 2.31, O 2.37, O 2.38, O 2.92", "guest_moves_Å": 3.2, "film's_largest_move_Å": 2.3, "lesser_sites_passed": 2}], "film's_bonds_changed_at_the_end": {"broken": {"In–O": 4, "Zn–O": 8}, "made": {"Ga–O": 2, "In–O": 3, "Zn–O": 11}}, "lasting_change_in_the_film_eV": -0.56}}, "cell 3": {"search": "4 paths that a learned potential proposed, 190 pulls and 6 bands met 116 sites and 23 converged saddles, in 8,625 force calls, of which the last 4,863 gained little or nothing.", "barrier_eV": {"r²SCAN": 4.05, "r²SCAN+rVV10": 4.05, "PBEsol": 3.91, "HSE06": 4.04, "DD-PBE0": 4.05}, "r²SCAN": {"lowest_site": {"film's_bonds_changed": {"broken": {"Ga–O": 4, "In–O": 3, "Zn–O": 9}, "made": {"Ga–O": 2, "In–O": 3, "Zn–O": 7}}, "neighbours_Å": "O 2.15, O 2.20, O 2.21, O 2.45, O 2.45, O 2.61", "guest's_Bader_charge_e": 2.26, "cell's_moment_μB": 0, "film's_strain_energy_eV": 4.41, "atoms_within_3.6_Å_of_the_guest_xyz": "O -1.44 -1.45 -0.66; O 0.42 0.06 2.16; O 1.54 1.56 -0.32; O -2.01 0.85 1.11; O 1.48 -1.95 -0.12; O -1.45 1.56 -1.51; Zn 0.06 -2.55 -1.41; Ga -2.09 2.40 0.01; O -0.66 3.08 1.04; In -3.07 -1.02 0.76; O 0.53 -1.52 -2.95; In -0.64 1.84 2.76; Ga 0.93 3.26 0.17; Ga 3.23 1.16 0.20; O 3.25 -0.30 1.26"}, "highest_top": {"distance_from_the_lowest_site_Å": 6.2, "film's_bonds_changed_since_then": {"broken": {"Ga–O": 3, "In–O": 4, "Zn–O": 7}, "made": {"In–O": 3, "Zn–O": 7}}, "neighbours_Å": "O 2.09, O 2.12, O 2.22, O 2.34, O 2.70, O 2.94, O 3.10, O 3.11", "guest's_Bader_charge_e": 2.25, "cell's_moment_μB": 0, "film's_strain_energy_eV": 7.07, "atoms_within_3.6_Å_of_the_guest_xyz": "O 1.76 -0.59 0.96; O -0.85 0.06 -1.94; O 0.34 1.95 1.01; O -2.08 0.92 0.57; O 1.73 -1.04 -1.79; Ga -2.16 1.23 -1.36; O -0.27 -2.87 -0.56; Zn 0.09 -1.86 -2.38; O -2.44 -1.70 0.89; O 2.45 1.48 -1.22; In 1.46 1.08 2.56; Ga 3.18 0.51 0.15; Zn -1.74 2.76 1.24; Ga -2.86 -0.04 2.04; Ga 2.04 -1.87 2.21; O -1.49 2.86 -1.52"}, "hops": [{"top_eV": 2.77, "neighbours_at_the_top_Å": "O 2.16, O 2.22, O 2.22, O 2.29, O 2.46, O 2.97, O 3.14", "next_site_eV": 0.14, "neighbours_there_Å": "O 2.20, O 2.20, O 2.21, O 2.25, O 2.61, O 2.68, O 2.79", "guest_moves_Å": 3.4, "film's_largest_move_Å": 3.3, "lesser_sites_passed": 4}, {"top_eV": 4.05, "neighbours_at_the_top_Å": "O 2.09, O 2.12, O 2.22, O 2.34, O 2.70, O 2.94, O 3.10, O 3.11", "next_site_eV": 2.99, "neighbours_there_Å": "O 2.15, O 2.25, O 2.27, O 2.28, O 2.29, O 2.37", "guest_moves_Å": 4.3, "film's_largest_move_Å": 1.5}, {"top_eV": 3.32, "neighbours_at_the_top_Å": "O 2.17, O 2.20, O 2.23, O 2.26, O 2.32, O 2.32", "next_site_eV": 1.4, "neighbours_there_Å": "O 2.13, O 2.14, O 2.28, O 2.33, O 2.47, O 2.91", "guest_moves_Å": 0.8, "film's_largest_move_Å": 2.9}, {"top_eV": 1.93, "neighbours_at_the_top_Å": "O 2.13, O 2.16, O 2.17, O 2.32, O 2.39, O 2.47", "next_site_eV": 1.42, "neighbours_there_Å": "O 2.17, O 2.22, O 2.28, O 2.28, O 2.29, O 2.39", "guest_moves_Å": 0.8, "film's_largest_move_Å": 2.9, "lesser_sites_passed": 1}, {"top_eV": 2.48, "neighbours_at_the_top_Å": "O 2.11, O 2.16, O 2.17, O 2.47, O 2.53, O 2.68, O 2.76", "next_site_eV": 0.73, "neighbours_there_Å": "O 2.18, O 2.20, O 2.22, O 2.28, O 2.32, O 2.70", "guest_moves_Å": 3.9, "film's_largest_move_Å": 1.5, "lesser_sites_passed": 2}, {"top_eV": 2.13, "neighbours_at_the_top_Å": "O 2.15, O 2.23, O 2.25, O 2.32, O 2.38, O 2.68, O 2.73", "next_site_eV": 1.79, "neighbours_there_Å": "O 2.04, O 2.18, O 2.19, O 2.24, O 2.31, O 2.79", "guest_moves_Å": 3.6, "film's_largest_move_Å": 1.7, "lesser_sites_passed": 5}], "film's_bonds_changed_at_the_end": {"broken": {"Ga–O": 5, "In–O": 6, "Zn–O": 9}, "made": {"Ga–O": 5, "In–O": 3, "Zn–O": 11}}, "lasting_change_in_the_film_eV": -0.48}}}, "doubts": ["Some of these results are doubtful; see the notes after them."], "notes_on_the_results": {"doubts": ["In the single step over the highest top in cell 2, one of the film's atoms moves 1.9 Å, and the guest only 0.5 Å. That may be what frees the guest, or a lower chain may avoid it."]}, "run_times": ["further relaxations at one charge, in r²SCAN at the searches' cutoff, in our DFT code, 3 runs (106 atoms): 1,311 to 1,747 s each on 8 vCPUs (AMD EPYC).", "a stretch of the search for hops, in r²SCAN at the searches' cutoff, in our DFT code, 7 runs (106 atoms): 506 to 7,847 s each on 8 vCPUs (AMD EPYC, Intel Xeon).", "searches for saddles and their ends with a learned potential, and not DFT, 8 runs (106 atoms): 360 to 734 s each on one shared H100.", "saddles from proposed paths, in r²SCAN at the searches' cutoff, in our DFT code, 3 runs (106 atoms): 2,637 to 7,091 s each on 8 vCPUs (AMD EPYC, Intel Xeon).", "a stretch of the search for hops, in r²SCAN at the searches' cutoff, in our DFT code, 4 runs (106 atoms): 994 to 7,554 s each on 16 vCPUs (AMD EPYC, Intel Xeon).", "single points in r²SCAN, with the search for lower states, in our DFT code, 13 runs (105 to 106 atoms): 69 to 1,140 s each on 8 vCPUs (AMD EPYC, AMD EPYC 9755, Intel Xeon).", "single points in r²SCAN, then r²SCAN+rVV10, then PBEsol, with the search for lower states, in our DFT code, 7 runs (106 atoms): 96 to 387 s each on 8 vCPUs (AMD EPYC, AMD EPYC 9755, Intel Xeon).", "single points in HSE06, then DD-PBE0, with the search for lower states, in our DFT code, 5 runs (106 atoms): 16 to 37 s each on one H100.", "relaxations of the film with the guest taken out, in r²SCAN at the searches' cutoff, in our DFT code, 4 runs (105 atoms): 194 to 975 s each on 4 vCPUs (AMD EPYC, AMD EPYC 9755, Intel Xeon).", "a stretch of the search for hops, in r²SCAN at the searches' cutoff, in our DFT code, 2 runs (106 atoms): 348 to 941 s each on one H100.", "saddles from proposed paths, in r²SCAN at the searches' cutoff, in our DFT code (106 atoms): 71 s on one H100.", "bands that could complete a lower chain, in r²SCAN at the searches' cutoff, in our DFT code (106 atoms): 19 s on one H100.", "single points in HSE06, then DD-PBE0, with the search for lower states, in our DFT code, 2 runs (106 atoms): 241 to 578 s each on 16 vCPUs (Intel Xeon)."]}